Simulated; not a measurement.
{"formula": "Ag2PdF6", "space_group": "P4_2/mnm", "property": "phonon spectrum", "method": {"name": "harmonic phonons by finite displacements in r²SCAN", "program": "Our DFT code for the forces and phonopy 4.13 for the interpolation, with our own scripts for the force constants and sums", "known_error": "In our tests of r²SCAN, 11 of 136 crystals with a measured structure had an imaginary mode, and in 7 crystals whose lowest mode was at 20i to 73i cm⁻¹, VASP's lay within 9 cm⁻¹ of it."}, "notes": ["The force constants are from frozen waves at 8 distinct wavevectors, on a superlattice that is at least 14 Å across.", "The LO–TO splitting is from Born charges and ε∞ found by perturbation theory in our DFT code with r²SCAN.", "The optical frequencies at Γ are without the shift of the longitudinal modes.", "The zone's boundary is listed only where a wave doubles the cell.", "The dispersion's lines are in the reciprocal axes of the conventional cell, and run from Γ up to the wave that doubles the primitive cell. A point with * is interpolated, which is least sure for the lowest branches, and can make a real mode imaginary. At ζ = 0 the longitudinal modes have their shift for that direction.", "A negative frequency is an imaginary one.", "The remaining notes are on the crystal's structure and ground state.", "r²SCAN puts Cu's and Ag's filled d levels too high, so such a compound's gap is typically 1 to 2 eV too narrow, and can close."], "caution": "Some of these results are doubtful; see the notes after them.", "values": {"has_imaginary_modes": true, "most_imaginary_frequency_cm-1": -15, "most_imaginary_at": "M", "highest_frequency_cm-1": 560, "optical_frequencies_at_gamma_cm-1": [18, 38, 38, 38, 38, 42, 79, 79, 91, 110, 110, 118, 120, 120, 124, 124, 153, 153, 154, 176, 176, 196, 198, 199, 203, 217, 217, 227, 227, 237, 237, 243, 248, 257, 257, 257, 266, 290, 296, 433, 439, 461, 461, 469, 470, 522, 529, 529, 536, 536, 549], "highest_longitudinal_frequency_at_gamma_cm-1": 551, "frequencies_at_zone_boundary_cm-1": {"M": [-15, -15, 38, 38, 60, 60, 62, 62, 72, 72, 78, 78, 107, 107, 119, 119, 125, 125, 138, 138, 149, 149, 171, 171, 178, 178, 196, 196, 221, 221, 227, 227, 239, 239, 251, 251, 254, 254, 263, 263, 301, 301, 432, 432, 461, 461, 470, 470, 532, 532, 535, 535, 540, 540], "A": [-7, -7, 43, 43, 49, 49, 72, 72, 74, 74, 83, 83, 100, 100, 115, 115, 119, 119, 146, 146, 149, 149, 171, 171, 182, 182, 196, 196, 208, 208, 233, 233, 238, 238, 252, 252, 257, 257, 263, 263, 301, 301, 432, 432, 461, 461, 470, 470, 535, 535, 536, 536, 537, 537], "Z": [16, 16, 21, 21, 32, 32, 48, 48, 68, 68, 78, 78, 105, 105, 116, 116, 116, 116, 153, 153, 159, 159, 180, 180, 197, 197, 201, 201, 203, 203, 233, 233, 241, 241, 248, 248, 257, 257, 260, 260, 296, 296, 436, 436, 460, 460, 469, 469, 533, 533, 533, 533, 547, 547], "R": [30, 30, 58, 58, 63, 63, 63, 63, 87, 87, 88, 88, 98, 98, 107, 107, 116, 116, 124, 124, 154, 154, 156, 156, 188, 188, 201, 201, 212, 212, 218, 218, 242, 242, 256, 256, 260, 260, 264, 264, 306, 306, 443, 443, 452, 452, 460, 460, 518, 518, 539, 539, 560, 560], "X": [39, 39, 54, 54, 59, 59, 60, 60, 91, 91, 93, 93, 94, 94, 107, 107, 110, 110, 138, 138, 140, 140, 158, 158, 188, 188, 201, 201, 215, 215, 219, 219, 247, 247, 248, 248, 260, 260, 265, 265, 306, 306, 445, 445, 449, 449, 460, 460, 519, 519, 540, 540, 559, 559]}, "dispersion_cm-1": {"(ζ, 0, 0)": {"ζ = 0": [0, 0, 0, 18, 38, 38, 38, 38, 42, 79, 79, 91, 110, 115, 118, 120, 120, 123, 124, 153, 154, 156, 176, 176, 196, 198, 199, 203, 217, 217, 227, 228, 237, 237, 243, 249, 257, 257, 258, 266, 290, 296, 433, 439, 461, 461, 469, 470, 522, 529, 536, 536, 549, 551], "ζ = 1/4*": [18, 38, 38, 42, 45, 46, 50, 56, 59, 71, 84, 92, 101, 103, 112, 116, 123, 129, 129, 143, 146, 154, 165, 167, 191, 192, 199, 202, 215, 220, 220, 221, 240, 243, 246, 254, 257, 258, 262, 264, 297, 302, 442, 446, 453, 454, 462, 464, 526, 528, 529, 546, 549, 555], "ζ = 1/2": [39, 39, 54, 54, 59, 59, 60, 60, 91, 91, 93, 93, 94, 94, 107, 107, 110, 110, 138, 138, 140, 140, 158, 158, 188, 188, 201, 201, 215, 215, 219, 219, 247, 247, 248, 248, 260, 260, 265, 265, 306, 306, 445, 445, 449, 449, 460, 460, 519, 519, 540, 540, 559, 559]}, "(ζ, ζ, 0)": {"ζ = 0": [0, 0, 0, 18, 38, 38, 38, 38, 42, 79, 79, 91, 110, 115, 118, 120, 120, 123, 124, 153, 154, 156, 176, 176, 196, 198, 199, 203, 217, 217, 227, 228, 237, 237, 243, 249, 257, 257, 258, 266, 290, 296, 433, 439, 461, 461, 469, 470, 522, 529, 536, 536, 549, 551], "ζ = 1/4": [23, 23, 24, 48, 54, 58, 59, 61, 72, 77, 92, 94, 96, 108, 108, 110, 121, 122, 133, 137, 144, 152, 160, 177, 184, 185, 198, 200, 215, 216, 223, 224, 244, 245, 246, 251, 255, 259, 260, 266, 297, 306, 433, 445, 453, 457, 461, 469, 530, 531, 531, 538, 545, 558], "ζ = 1/2": [-15, -15, 38, 38, 60, 60, 62, 62, 72, 72, 78, 78, 107, 107, 119, 119, 125, 125, 138, 138, 149, 149, 171, 171, 178, 178, 196, 196, 221, 221, 227, 227, 239, 239, 251, 251, 254, 254, 263, 263, 301, 301, 432, 432, 461, 461, 470, 470, 532, 532, 535, 535, 540, 540]}, "(0, 0, ζ)": {"ζ = 0": [0, 0, 0, 18, 38, 38, 38, 38, 42, 79, 79, 91, 110, 110, 118, 120, 120, 123, 124, 153, 153, 171, 176, 176, 196, 198, 199, 203, 217, 217, 227, 227, 237, 237, 245, 249, 257, 257, 257, 266, 290, 302, 433, 439, 461, 461, 469, 470, 529, 529, 536, 536, 546, 549], "ζ = 1/4*": [9, 9, 23, 29, 29, 35, 39, 45, 45, 79, 79, 94, 100, 112, 112, 114, 119, 119, 144, 153, 153, 168, 178, 178, 197, 197, 200, 203, 209, 209, 231, 231, 239, 239, 245, 253, 254, 257, 257, 264, 292, 301, 434, 438, 460, 460, 469, 470, 530, 530, 535, 535, 546, 548], "ζ = 1/2": [16, 16, 21, 21, 32, 32, 48, 48, 68, 68, 78, 78, 105, 105, 116, 116, 116, 116, 153, 153, 159, 159, 180, 180, 197, 197, 201, 201, 203, 203, 233, 233, 241, 241, 248, 248, 257, 257, 260, 260, 296, 296, 436, 436, 460, 460, 469, 469, 533, 533, 533, 533, 547, 547]}}, "density_of_states": {"bin_width_cm-1": 40, "percent_of_modes": [5, 13, 14, 9, 9, 9, 14, 4, 0, 0, 2, 10, 0, 11, 0], "percent_imaginary": 0.1}, "mean_frequency_cm-1": null, "zero_point_energy_meV_per_atom": null, "vibrational_entropy_J_per_K_mol_atoms": null, "isochoric_heat_capacity_J_per_K_mol_atoms": null}, "structure": {"cell": {"a": 5.101, "c": 10.359}, "sites": [["Ag", "4e", 0, 0, 0.3374], ["Pd", "2a", 0, 0, 0], ["F", "4f", 0.2701, 0.2701, 0], ["F", "8j", 0.3173, 0.3173, 0.3606]], "relaxed_in": "r²SCAN", "starting_structure": "a calculated one from the Open Quantum Materials Database"}, "ground_state": {"method": "r²SCAN", "program": "our DFT code", "energy_above_hull_meV_per_atom": 0, "magnetic_order": "none"}, "notes_on_the_results": {"notes": ["There are imaginary modes at 2 of the 8 wavevectors that were calculated. The lowest calculated mode is 15i cm⁻¹ at M. It has 65% of its kinetic energy on Ag and 35% on F, and moves the atoms mostly perpendicular to c. F moves furthest. So the crystal would probably distort at 0 K, unless zero-point motion prevents it. Heat can make such a structure stable, which harmonic phonons can't show.", "The sums over the modes don't count as values, since they need every mode to be real. With every imaginary mode, which is 0.1% of all, taken as a real one of the same size, the sums over the zone give a mean frequency of 231 cm⁻¹, a zero-point energy of 43.0 meV per atom, and at 298 K an entropy of 31.1 and a heat capacity of 21.8 J/(K·mol of atoms). The lowest gap in the spectrum runs from 266 to 290 cm⁻¹."]}, "run_times": {"this_property": ["Our DFT code, r²SCAN single point (18 atoms, 128 k-points): 26 s on 4 vCPUs (Intel Xeon).", "Our DFT code, r²SCAN single point, 59 runs: from 16 s (18 atoms, 128 k-points) to 3.5 min (72 atoms, 32 k-points) on 16 vCPUs, summing to 72 min.", "Our DFT code, r²SCAN DFPT permittivity and Born charges with their ground state (18 atoms, 100 k-points, further k-points of its own for the field's response): 27 s on 16 vCPUs (AMD EPYC).", "phonopy, phonon spectrum and thermal properties from given force constants (18 atoms): 4 s on 4 vCPUs (AMD EPYC).", "phonopy, phonon density of states from given force constants (18 atoms): 3 s on 4 vCPUs (AMD EPYC).", "phonopy, phonon dispersion from given force constants (18 atoms): 2 s on 4 vCPUs (AMD EPYC).", "Together these used 19 vCPU-hours."]}}